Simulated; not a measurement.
{"formula": "Ti3MnRu2", "space_group": "P4/mmm", "property": "magnetic ordering temperature, exchange couplings and magnons", "method": {"name": "r²SCAN linear response, with a classical Monte Carlo", "program": "The DFT code and UppASD 6.0.2"}, "notes": ["The spins are turned slightly, with all the electrons free to relax, and the energy is mapped on E = −Σ J e·e over pairs of unit vectors, so a positive J favours parallel spins.", "The Curie–Weiss temperature is much rougher than an ordering temperature, and can have the wrong sign where couplings compete.", "A coupling's neighbours are the number of such pairs that an atom of its first site has, on average.", "An element's sites are numbered as they come in the structure.", "The remaining notes are on the crystal's structure and ground state.", "r²SCAN can give a metal moments that are too large, or that the real one lacks, and can choose the wrong order."], "caution": "Some of these results are doubtful; see the notes after them.", "values": {"neel_temperature_K": 1200, "mean_field_temperature_K": 1670, "curie_weiss_temperature_K": 1510, "model_keeps_the_order": true, "magnon_bandwidth_meV": 505, "fastest_magnon_speed_km_per_s": 34, "slowest_magnon_speed_km_per_s": 23, "mean_spins_by_hirshfeld_partitioning_μB": {"Mn": 2.5}, "chief_couplings": [{"pair": "Mn–Mn", "distance_Å": 3.06, "neighbours": 4, "spins": "parallel", "J_meV": 71.1}, {"pair": "Mn–Mn", "distance_Å": 4.33, "neighbours": 4, "spins": "parallel", "J_meV": 11.9}, {"pair": "Mn–Mn", "distance_Å": 6.12, "neighbours": 4, "spins": "parallel", "J_meV": 14.9}, {"pair": "Mn–Mn", "distance_Å": 6.84, "neighbours": 8, "spins": "parallel", "J_meV": 2.1}, {"pair": "Mn–Mn", "distance_Å": 9.23, "neighbours": 2, "spins": "opposed", "J_meV": -4.1}]}, "structure": {"cell": {"a": 3.06, "c": 9.234}, "sites": [["Ti", "1a", 0, 0, 0], ["Ti", "2g", 0, 0, 0.331], ["Mn", "1d", 0.5, 0.5, 0.5], ["Ru", "2h", 0.5, 0.5, 0.1661]], "relaxed_in": "r²SCAN", "starting_structure": "a calculated one from the Open Quantum Materials Database"}, "ground_state": {"method": "r²SCAN", "program": "dft", "energy_above_hull_meV_per_atom": 2, "magnetic_order": "antiferromagnetic"}, "notes_on_the_results": {"notes": ["In this calculation it is a metal. The moment on Ti2 (0.66 μB) counts as induced, and not as a spin. Induced moments are by Hirshfeld's partitioning. The spins of Mn are given the atoms' own moments, by Hirshfeld's partitioning, since the DFT code's figure for the moment that turns with each is much smaller, or of the other sign. The magnons depend on that choice, and are rough.", "All of one atom's couplings add up to: Mn +431 meV. In such a sum each counts as positive where it favours this order. The model fades them out between 12 and 24 Å, and each sum is of the faded ones, though the chief couplings are given whole. In the model, parallel spins lie 20 meV per spin above this order, with the structure held.", "In the model this order is stable against every small turn, so no spiral, canting or other order lies lower.", "The magnons are from linear spin-wave theory without anisotropy. The higher magnons would be broadened by the electrons' spin flips.", "The response is on a k-mesh of 768 points, with a smearing of 0.1 eV.", "A metal's distant couplings converge slowly. In our test on 142 metals of up to 16 atoms, by the force theorem, a k-mesh 1.5 times as fine, with the couplings faded out by 36 Å, changed the mean-field temperature by a median 1%. It changed those stiffnesses and magnon speeds that we would give as values by a median 3%, and one in ten by over 14%, and it reversed the order's stability against small turns in 9 of the metals."]}, "run_times": {"this_property": ["r²SCAN single point (12 atoms, 98 k-points, spin-polarised, light settings): 14 s on 4 vCPUs (AMD EPYC).", "r²SCAN single point with exchange couplings (12 atoms, 768 k-points, spin-polarised): 16 min on 8 vCPUs (Intel Xeon).", "UppASD, classical Heisenberg Monte Carlo temperature scan with the model's ground state and spin waves (2 spins and 692 couplings per cell, supercells of some thousands of spins): 8.7 min on 2 vCPUs (AMD EPYC).", "Together these used 2.5 vCPU-hours."]}}